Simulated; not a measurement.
{"formula": "K2Mn3Te4", "space_group": "Ibam", "property": "phonon spectrum", "method": {"name": "harmonic phonons by finite displacements in r²SCAN+rVV10", "program": "The DFT code for the forces and phonopy 4.13 for the interpolation, with our own scripts for the force constants and sums", "known_error": "In our tests of r²SCAN on magnetic insulators, mostly with a U, the highest optical frequency at Γ, without any longitudinal shift, was typically 1% from the measured one and at worst 35% (17 crystals), and the entropy, which lacks the spins' part, up to 22% too low (4)."}, "notes": ["The force constants are from frozen waves at 5 distinct wavevectors, on a superlattice that is at least 12 Å across.", "The LO–TO splitting is from Born charges and ε∞ found by perturbation theory with PBEsol+U, on the crystal as relaxed in PBEsol+U, with a U of 3.9 eV on Mn, so the longitudinal modes and the highest frequency are less sure than the rest.", "The optical frequencies at Γ are without the shift of the longitudinal modes.", "The sums over the modes are given whether or not the crystal survives to each temperature, and leave out anharmonicity, thermal expansion and the spins' part.", "An instability between the calculated wavevectors could be missed, as could a weak one to a uniform strain.", "The Debye temperature is that of a Debye spectrum with the same mean frequency, and can lie far from the usual one, which rests on the sound waves.", "The dispersion's lines are in the reciprocal axes of the conventional cell, and run from Γ up to the wave that doubles the primitive cell. A point with * is interpolated, which is least sure for the lowest branches, and can make a real mode imaginary. At ζ = 0 the longitudinal modes have their shift for that direction.", "Wavevectors q are in the reciprocal axes of the conventional cell.", "The values leave out spin–orbit coupling.", "The remaining notes are on the crystal's structure and ground state.", "Without a U, the gap in r²SCAN+rVV10 of a compound with moments on an open d shell can be several times too narrow.", "r²SCAN+rVV10 can choose the wrong magnetic order, or give one to a crystal that really has none."], "structure": {"cell": {"a": 6.219, "b": 12.348, "c": 14.727}, "sites": [["K", "8j", 0.2433, 0.3737, 0], ["Mn", "4a", 0, 0, 0.25], ["Mn", "8g", 0, 0.2544, 0.25], ["Te", "16k", 0.2408, 0.1273, 0.1397]], "relaxed_in": "r²SCAN+rVV10", "starting_structure": "a guess, made by putting other elements into another crystal's structure, and relaxing or resizing it with learned potentials"}, "values": {"has_imaginary_modes": false, "highest_frequency_cm-1": 227, "optical_frequencies_at_gamma_cm-1": [42, 44, 45, 49, 49, 52, 54, 60, 61, 61, 68, 72, 74, 76, 79, 82, 83, 84, 85, 86, 88, 88, 88, 88, 96, 97, 98, 98, 108, 120, 124, 126, 132, 161, 163, 164, 166, 168, 169, 181, 182, 184, 186, 191, 199, 200, 208, 209, 212, 218, 221], "highest_longitudinal_frequency_at_gamma_cm-1": 227, "frequencies_at_zone_boundary_cm-1": {"q = (0, 0, 1)": [21, 22, 31, 34, 39, 48, 49, 52, 53, 60, 60, 60, 63, 64, 68, 69, 75, 77, 80, 80, 83, 85, 88, 89, 92, 92, 93, 96, 100, 101, 102, 103, 119, 130, 130, 133, 162, 163, 164, 166, 168, 169, 182, 182, 184, 186, 191, 204, 205, 208, 208, 212, 213, 227], "q = (0, 1/2, 1/2)": [27, 27, 29, 29, 42, 42, 48, 48, 56, 56, 58, 58, 63, 63, 72, 72, 79, 79, 80, 80, 84, 84, 88, 88, 90, 90, 93, 93, 99, 99, 104, 104, 124, 124, 129, 129, 164, 164, 164, 164, 169, 169, 183, 183, 188, 188, 195, 195, 205, 205, 211, 211, 221, 221], "q = (1/2, 1/2, 0)": [33, 35, 37, 42, 48, 48, 50, 51, 55, 55, 56, 61, 62, 63, 63, 66, 73, 76, 78, 78, 80, 81, 81, 83, 83, 86, 100, 101, 103, 105, 110, 112, 116, 122, 123, 130, 166, 166, 170, 170, 172, 172, 181, 182, 188, 188, 199, 200, 206, 206, 207, 208, 212, 214], "q = (1/2, 0, 1/2)": [39, 39, 42, 42, 44, 44, 51, 51, 52, 52, 58, 58, 59, 59, 65, 65, 74, 74, 77, 77, 80, 80, 86, 86, 89, 89, 94, 94, 105, 105, 110, 110, 122, 122, 126, 126, 167, 167, 168, 168, 175, 175, 179, 179, 188, 188, 202, 202, 203, 203, 210, 210, 212, 212]}, "dispersion_cm-1": {"(ζ, 0, 0)": {"ζ = 0": [0, 0, 0, 42, 44, 45, 49, 49, 52, 54, 60, 61, 61, 68, 72, 74, 76, 82, 83, 84, 85, 86, 88, 88, 88, 88, 90, 96, 97, 98, 98, 108, 120, 124, 126, 132, 161, 164, 165, 166, 168, 169, 181, 182, 186, 191, 199, 200, 206, 208, 209, 213, 218, 221], "ζ = 1/2*": [33, 40, 41, 42, 45, 48, 48, 51, 53, 53, 55, 56, 61, 64, 65, 65, 73, 74, 75, 79, 80, 80, 85, 86, 87, 92, 93, 95, 105, 106, 108, 114, 119, 123, 124, 128, 167, 168, 168, 168, 175, 176, 178, 179, 188, 189, 199, 202, 205, 206, 208, 209, 211, 214], "ζ = 1": [21, 22, 31, 34, 39, 48, 49, 52, 53, 60, 60, 60, 63, 64, 68, 69, 75, 77, 80, 80, 83, 85, 88, 89, 92, 92, 93, 96, 100, 101, 102, 103, 119, 130, 130, 133, 162, 163, 164, 166, 168, 169, 182, 182, 184, 186, 191, 204, 205, 208, 208, 212, 213, 227]}, "(0, ζ, 0)": {"ζ = 0": [0, 0, 0, 42, 44, 45, 49, 49, 52, 54, 60, 61, 61, 68, 72, 75, 76, 79, 83, 83, 84, 85, 88, 88, 88, 88, 93, 96, 97, 98, 98, 109, 120, 124, 126, 132, 161, 163, 164, 166, 168, 169, 181, 184, 186, 191, 199, 200, 205, 208, 211, 212, 218, 221], "ζ = 1/2*": [17, 25, 31, 36, 38, 43, 45, 54, 55, 55, 58, 59, 63, 64, 72, 74, 77, 78, 79, 82, 83, 84, 86, 89, 89, 90, 91, 95, 98, 99, 102, 105, 122, 125, 127, 131, 163, 164, 164, 164, 168, 169, 182, 183, 188, 189, 191, 203, 204, 207, 210, 212, 218, 222], "ζ = 1": [21, 22, 31, 34, 39, 48, 49, 52, 53, 60, 60, 60, 63, 64, 68, 69, 75, 77, 80, 80, 83, 85, 88, 89, 92, 92, 93, 96, 100, 101, 102, 103, 119, 130, 130, 133, 162, 163, 164, 166, 168, 169, 182, 182, 184, 186, 191, 204, 205, 208, 208, 212, 213, 227]}, "(0, 0, ζ)": {"ζ = 0": [0, 0, 0, 42, 44, 45, 49, 49, 52, 54, 60, 61, 61, 68, 72, 74, 76, 79, 82, 83, 84, 85, 86, 88, 88, 88, 96, 97, 98, 98, 108, 117, 120, 124, 126, 132, 161, 163, 164, 166, 168, 169, 181, 182, 184, 186, 191, 199, 200, 208, 209, 212, 218, 227], "ζ = 1/2*": [13, 13, 33, 38, 39, 40, 50, 52, 53, 54, 60, 60, 63, 64, 70, 71, 76, 80, 81, 82, 82, 86, 86, 88, 88, 90, 95, 96, 99, 101, 106, 109, 121, 127, 128, 133, 162, 163, 164, 166, 168, 169, 181, 182, 184, 186, 191, 201, 203, 205, 210, 212, 216, 227], "ζ = 1": [21, 22, 31, 34, 39, 48, 49, 52, 53, 60, 60, 60, 63, 64, 68, 69, 75, 77, 80, 80, 83, 85, 88, 89, 92, 92, 93, 96, 100, 101, 102, 103, 119, 130, 130, 133, 162, 163, 164, 166, 168, 169, 182, 182, 184, 186, 191, 204, 205, 208, 208, 212, 213, 227]}}, "density_of_states": {"bin_width_cm-1": 20, "percent_of_modes": [1, 6, 16, 14, 16, 8, 6, 0, 12, 9, 12, 1]}, "mean_frequency_cm-1": 114, "mean_frequency_by_element_cm-1": {"K": 86, "Mn": 159, "Te": 93}, "debye_temperature_of_the_mean_frequency_K": 218, "widest_gap_cm-1": 28, "branch_groups": [{"branches": 36, "range_cm-1": [0, 133], "kinetic_energy_percent": {"Te": 56, "K": 33, "Mn": 11}}, {"branches": 18, "range_cm-1": [161, 227], "kinetic_energy_percent": {"Mn": 77, "Te": 22}}], "zero_point_energy_meV_per_atom": 21.1, "vibrational_free_energy_meV_per_atom": {"50 K": 20, "100 K": 12, "200 K": -17, "298 K": -57, "600 K": -225, "1000 K": -507}, "vibrational_entropy_J_per_K_mol_atoms": {"50 K": 8.4, "100 K": 19.6, "200 K": 34.6, "298 K": 44.1, "600 K": 61.3, "1000 K": 74.0}, "isochoric_heat_capacity_J_per_K_mol_atoms": {"50 K": 12.4, "100 K": 19.6, "200 K": 23.3, "298 K": 24.2, "600 K": 24.7, "1000 K": 24.9}, "isochoric_specific_heat_at_298_K_J_per_g_K": 0.289, "mean_on_site_force_constant_N_per_m": {"K": 18, "Mn": 93, "Te": 87}, "rms_displacement_along_one_axis_at_298_K_Å": {"K": 0.18, "Mn": 0.136, "Te": 0.138}, "rms_displacement_along_one_axis_at_0_K_Å": {"K": 0.073, "Mn": 0.052, "Te": 0.045}, "rms_displacement_by_axis_at_298_K_Å": {"K": {"a": 0.175, "b": 0.171, "c": 0.192}, "Mn": {"a": 0.133, "b": 0.134, "c": 0.141}, "Te": {"a": 0.138, "b": 0.139, "c": 0.136}}}, "ground_state": {"method": "r²SCAN+rVV10", "program": "dft", "energy_above_hull_meV_per_atom": 0, "magnetic_order": "antiferromagnetic"}, "notes_on_the_results": {"notes": ["The zone's boundary is listed only where a wave doubles the cell. The softest mode there has 75% of its kinetic energy on Te and 25% on Mn, and moves the atoms mostly along a.", "The forces are those of its calculated antiferromagnetic order at 0 K."]}, "run_times": {"this_property": ["r²SCAN+rVV10 single point, 68 runs (spin-polarised): from 63 s (18 atoms, 64 k-points) to 3.6 min (36 atoms, 32 k-points) on 16 vCPUs (Intel Xeon), summing to 2.4 h.", "PBEsol+U single point (18 atoms, 24 k-points, spin-polarised): 36 s on 4 vCPUs (Intel Xeon).", "PBEsol+U single point (18 atoms, 81 k-points, spin-polarised): 24 s on 16 vCPUs (Intel Xeon).", "PBEsol+U relaxation (18 atoms, 24 k-points, spin-polarised, 5 steps): 19 s on 16 vCPUs (Intel Xeon).", "PBEsol+U single point with band energies, 3 runs (18 atoms, 81 k-points, spin-polarised): from 37 s (bands at 16 k-points) to 79 s (bands at 60 k-points) on 16 vCPUs (Intel Xeon), summing to 2.9 min.", "PBEsol+U DFPT permittivity and Born charges with their ground state (18 atoms, 45 k-points, further k-points of its own for the field's response, spin-polarised): 3.4 min on 16 vCPUs (Intel Xeon).", "phonopy, phonon spectrum and thermal properties from given force constants (18 atoms): 6 s on 4 vCPUs (Intel Xeon).", "phonopy, phonon density of states from given force constants (18 atoms): 2 s on 4 vCPUs (Intel Xeon).", "phonopy, phonon dispersion from given force constants (18 atoms): 2 s on 4 vCPUs (Intel Xeon).", "Together these used 40 vCPU-hours."]}}